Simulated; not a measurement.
{"formula": "Na2RhCuH6", "space_group": "P-3m1", "property": "relaxed structure and formation energy", "method": {"name": "r²SCAN", "program": "dft", "known_error": "On compounds other than oxides and halides in our tests, it missed measured formation enthalpies by 0.06 eV per atom and volumes by 1.6% on average. Its competing phases and elements may have used any of our builds. Put on one zero, their energies agreed within 0.13 meV per atom in nine of ten, but about one magnetic run in fifty ended in another state."}, "notes": ["A learned potential took the relaxation's first steps, and DFT finished it. No distortion of lower symmetry was looked for, except any that an order of spins or orbitals brings, so the crystal may be unstable against one.", "The hull is built from a list of measured and predicted phases of these elements, in the same method. Most of those were relaxed by a learned potential and then loosely by DFT, which in a few left the potential's cell as it was.", "In our tests the cohesive energies of 22 transition metals missed by 0.4 eV per atom on average, and a compound carries its elements' errors in proportion.", "The formation energy leaves out zero-point energy, which matters with so much hydrogen.", "The formation energy is relative to bcc Na, fcc Rh, fcc Cu and H₂ molecules.", "Our list of phases has no other structure of this formula, so none was compared."], "values": {"formation_energy_eV_per_atom": -0.268, "energy_above_hull_meV_per_atom": 23, "cohesive_energy_eV_per_atom": 2.82, "band_gap_eV": 0.83, "gap_is_direct": false, "least_direct_gap_eV": 1.03, "density_g_per_cm3": 3.26, "volume_Å3_per_atom": 11.14, "magnetic_order": "none", "dimensions_of_bonding": 3, "is_polar": false, "nearest_neighbours_Å": {"Rh–H": 1.68, "Cu–H": 1.91, "Na–H": 2.55}, "neighbours": {"Na": "9 H (3 at 2.55 and 6 at 2.57 Å)", "Rh": "6 H at 1.68 Å and 2 Cu at 2.45 Å (Cu–Rh–Cu 180°) [RhH₆ octahedron, angles 85 to 95°]", "Cu": "6 H at 1.91 Å and 2 Rh at 2.45 Å (Rh–Cu–Rh 180°)", "H": "1 Rh at 1.68 Å, 1 Cu at 1.91 Å and 3 Na (1 at 2.55 and 2 at 2.57 Å)"}, "shortest_distances_of_other_pairs_Å": {"Na–Rh": 3.09, "Na–Cu": 3.35, "Na–Na": 3.44}, "lowest_mixture_of_other_formulas": [{"formula": "Na3RhH6", "space_group": "Pnma", "share_of_atoms": 0.5, "formation_energy_eV_per_atom": -0.415, "structure_is_from": "the Materials Project"}, {"formula": "NaRhH3", "space_group": "Pm-3m", "share_of_atoms": 0.25, "formation_energy_eV_per_atom": -0.335, "structure_is_from": "Alexandria"}, {"formula": "H2", "share_of_atoms": 0.15}, {"formula": "Cu", "share_of_atoms": 0.1}], "energy_above_that_mixture_meV_per_atom": 23}, "structure": {"cell": {"a": 5.121, "c": 4.906}, "sites": [["Na", "2d", "1/3", "2/3", 0.1799], ["Rh", "1a", 0, 0, 0], ["Cu", "1b", 0, 0, 0.5], ["H", "6i", 0.1468, 0.8532, 0.7852]], "relaxed_in": "r²SCAN", "before_relaxation": {"source": "a calculated one from the Alexandria database", "space_group": "P-3m1", "cell": {"a": 5.16, "c": 4.958}, "sites": [["Na", "2d", "1/3", "2/3", 0.1761], ["Rh", "1a", 0, 0, 0], ["Cu", "1b", 0, 0, 0.5], ["H", "6i", 0.147, 0.853, 0.7854]]}}, "notes_on_the_results": {"notes": ["Through its 9 H, Na shares faces with 3 Na and 3 Rh, edges with 3 Cu, and corners with 6 Na and 3 Cu. Through its 6 H, Rh shares faces with 6 Na and 2 Cu. Through its 6 H, Cu shares faces with 2 Rh, edges with 6 Na, and corners with 6 Na.", "No moments survive from a start with parallel spins.", "The band gap is indirect, from A to L. The least direct gap lies at L.", "At its size, the gap in r²SCAN is typically 20 to 40% too narrow, by our tests, and can be under half the real one."]}, "run_times": {"relaxation_and_ground_state": ["The learned potential PET-MAD, first guess at the structure, which DFT may not use (10 atoms): 11 s on 4 vCPUs (AMD EPYC).", "r²SCAN single point, 2 runs (10 atoms): 8 s (5×5×5 k-mesh, spin-polarised) and 11 s (486 k-points) on 4 vCPUs (Intel Xeon).", "r²SCAN relaxation (10 atoms, 5×5×5 k-mesh, 6 steps): 12 s on 4 vCPUs (Intel Xeon).", "r²SCAN single point with band energies, 3 runs (10 atoms, 180 k-points): from 7 s (bands at 28 k-points) to 16 s (bands at 144 k-points) on 4 vCPUs (Intel Xeon), summing to 30 s.", "Together these used 4.8 vCPU-minutes."]}}